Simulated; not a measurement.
{"formula": "Nb2WMo8", "space_group": "C2/m", "property": "orbital make-up of the electronic states", "method": {"name": "r²SCAN, with Löwdin's projections of the states", "program": "our DFT code", "known_error": "In our tests on 61 crystals, our DFT code and VASP agreed within 0.05 eV on a centre and 1 point on a share nine times in ten, but another choice of orbitals often changes a share by 10 to 60% of itself, and typically moves a centre by 0.1 eV, or by 0.3 for an early metal's d and 0.7 for a metal's p."}, "notes": ["Our DFT code projects the states on free atoms' orbitals, made orthogonal by Löwdin's method, and our own script averages over energy, so counts and shares are approximate.", "A shell's centre is the mean energy of the middle 80% of its filled states, over all its element's atoms, and its marks are the means around their 10% and 90% points. Its count includes its share of the bonds, so a formally empty shell has one too.", "Energies are from the Fermi level, and states are counted down to −17 eV. A shell may have gaps between its marks, so its centre is a mean and needn't be a level. Weight in a distant band can pull a mark far out, and the centre too.", "Densities of states are of both spins, and are converged to about 5%, except beside narrow peaks and in dips. Those at the Fermi level are averaged over about 0.1 eV, so beside a steep edge they take in its tail.", "The rest of the states lies in shells that aren't named, such as most elements' outer s, or in no orbital, as between the atoms. Most metals' empty p shells aren't projected on, so their neighbours' counts and shares take in part of that weight.", "These states are calculated without spin–orbit coupling, which would split W 5d."], "values": {"filled_shells": {"Nb 4d": {"electrons_per_atom": 4.2, "centre_eV": -2.38, "lower_mark_eV": -4.3, "upper_mark_eV": -0.8}, "W 5d": {"electrons_per_atom": 4.8, "centre_eV": -2.97, "lower_mark_eV": -4.8, "upper_mark_eV": -1.0}, "Mo 4d": {"electrons_per_atom": 5.2, "centre_eV": -2.73, "lower_mark_eV": -4.5, "upper_mark_eV": -1.0}}, "states_at_the_fermi_level_per_eV_per_atom": 0.48, "mean_states_per_eV_per_atom_in_ranges_from_the_fermi_level": {"−1.5 to 0 eV": 0.85, "−0.3 to 0 eV": 0.48, "0 to 0.3 eV": 0.48, "0 to 1.5 eV": 0.77}, "shares_at_the_fermi_level_percent": {"Mo 4d": 63, "Nb 4d": 15, "W 5d": 6, "the rest": 16}, "states_at_the_fermi_level_per_eV_per_atom_of_its_element": {"Nb 4d": 0.39, "W 5d": 0.32, "Mo 4d": 0.42}}, "structure": {"cell": {"a": 16.217, "b": 3.174, "c": 7.106, "beta": 105.3}, "sites": [["Nb", "4i", 0.2741, 0, 0.3604], ["W", "2a", 0, 0, 0], ["Mo", "4i", 0.0888, 0, 0.4507], ["Mo", "4i", 0.1801, 0, 0.9104], ["Mo", "4i", 0.3653, 0, 0.8231], ["Mo", "4i", 0.4558, 0, 0.2741]], "relaxed_in": "r²SCAN", "starting_structure": "a calculated one from the Alexandria database"}, "ground_state": {"method": "r²SCAN", "program": "our DFT code", "energy_above_hull_meV_per_atom": 16, "magnetic_order": "none"}, "notes_on_the_results": {"notes": ["Within 1.5 eV of the Fermi level the density of states, per eV and atom and averaged over about 0.1 eV, is highest (1.75) at −1.45 eV. Within 1.5 eV of the Fermi level it is lowest (0.47) at −0.05 eV."]}, "run_times": {"this_property": ["Our DFT code, r²SCAN single point with density of states (11 atoms, 605 k-points, 4,410-point k-mesh for the density of states): 1.7 min on 16 vCPUs (AMD EPYC)."]}}